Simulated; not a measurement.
{"subject": "A step of wet etching: the Si–O bond of Si(OH)F₂–OSiH₃, attacked in water by NH₂OH, by its O, with 3 further water molecules", "context": "The cluster is a free molecule that stands for one site of SiO₂, with no lattice to hold it. The etchant is met in hydroxylamine strippers. Clusters and etchants are crossed systematically, so this needn't be a workable etch, and one step's rate isn't a film's etch rate.", "cluster_smiles": "O[Si:1](F)(F)[O:2][SiH3]", "etchant_smiles": "[OH:3]N", "numbered_atoms": "1 is the centre, 2 leaves it, and 3 or an atom like it attacks. Protons on N, O, S and halogens are free to move, so the names are of the starting forms.", "total_charge": 0, "method": {"search": "A learned potential (OrbMol-v2), with a correction for the solvent that we fitted to DFT, searched at random for the complexes, intermediates and saddles, with protons passing directly or by way of the other molecules. It kept only paths on which the named etchant breaks the named bond, though a water may bind the centre too, and which leave the cluster's other bonds whole. So an attack by another of the molecules, on another bond or on a capping group may be faster. Most of that search ran on a quicker network that we taught to copy the potential, which then refined the lowest. All structures are closed shells, so no path by way of radicals, or of the solid's own electrons and holes, was searched.", "structures_and_vibrations": "B3LYP-D4 in PySCF, in a C-PCM continuum of water with SMD's radii (but at least 2 Å for metals), then converged the lowest candidates, followed each saddle downhill to both its ends by relaxations in short steps, and gave the vibrations, by differences of its forces. Its basis is def2-SVP on H to F, and def2-TZVP on heavier atoms without the main groups' f functions, with diffuse functions on N, chalcogens and halogens. Every structure, vibration and energy here is from DFT or beyond. ", "energies": "Final energies are single points by PySCF, in the def2-TZVPD basis with density fitting, in SMD's continuum of water at 25 °C, with SMD18's radii for Br and I and at least 2 Å for each metal. Elements past Kr have def2's scalar-relativistic core potentials, and there is no other relativity, no spin–orbit coupling and no counterpoise correction. The second continuum is C-PCM, with 1.2 times the van der Waals radii (1.32 Å for H, and at least 2.4 Å for metals) and no surface tensions. The values in a vacuum are on the same structures. There most ions with two or more negative charges don't bind their last electrons, which only the basis holds in. CCSD(T) is a composite estimate of its basis limit in a vacuum, with ωB97M-V's solvation energy added: Hartree–Fock in quadruple zeta, MP2's correlation extrapolated from triple and quadruple zeta (both by PySCF), and Psi4's DLPNO-CCSD(T) less its local MP2 in triple zeta, with its normal cut-offs, but for a tight one on pairs and looser ones on triples. The bases are jun-cc-pV(n+d)Z for H, B to F and Al to Cl, cc-pwCVnZ for the d block, and aug-cc-pwCVnZ less its highest diffuse shell for the heavier p block, with core potentials from Cu on. The d block's outer cores and the heavier p block's d shells are correlated, and other cores are frozen. On 14 small reactions of ours, the local approximation was 0.014 eV (0.6% of their mean size) from canonical CCSD(T) on average, and at most 0.04 eV (3%), and bound every complex a little too weakly.", "charges_and_bond_orders": "Charges, Wiberg's bond orders (both in intrinsic atomic orbitals) and frontier levels are ωB97M-V's in SMD. Atoms are numbered by their lines in that point's own structure, and angles are in degrees.", "free_energies": "A free energy adds to each method's energy the zero-point and thermal terms of a rigid rotor and harmonic oscillator, with Grimme's free-rotor entropy for soft modes, at 1 mol/L. Each state is the lowest arrangement that was found for it, with no symmetry number or entropy of conformers, so values are for one bond. Changes of conformer and of hydrogen bonds, the moves of protons away from an intermediate's centre or within the reactants' and products' complexes, and a metal's uptake of water are all taken to be fast.", "barriers_and_rates": "The barrier is the largest rise in free energy along the path, from the separate reactants, their complex, or any intermediate that is reached before that rise's top. B3LYP-D4, with estimated thermal terms, judges which minima off the path are so reached. But where such a minimum seemed deep enough to raise the barrier, and its way in lay within about 30 kJ/mol of that top, ωB97M-V at 25 °C settles it for all methods. Every method's barrier is along the path that is lowest by ωB97M-V, which needn't be its own lowest. Rates are Eyring's, with no tunnelling or recrossing. The continuum is that of pure water at 25 °C at every temperature, which is a rough stand-in for a hot or concentrated bath, and its own entropy is counted in the energy. Bringing molecules together costs a gas's entropy here, so a barrier from the separate reactants probably grows too fast with temperature, by roughly 15 kJ/mol in 100 K, and these rates give no reliable activation energy."}, "known_errors": "These calculations missed their check against measurements, in every method. On 31 measured rates of molecules in water, ωB97M-V's barriers are 13 kJ/mol (17%) off on average, which is over a hundredfold in rate. It orders 49 of 53 clearly different pairs of molecules' rates rightly, but its differences are about as far off as the measured ones are large. Against 19 etch rates of Si, Ge and their compounds, each taken as one site's barrier, it's 27 kJ/mol (30%) off, and orders only 16 of 21 clear pairs rightly, so it doesn't predict selectivities. Its 22 activation energies are 30 kJ/mol (51%) too low on average. No molecule tested an oxidation, fluoride's attack on Si, or any bond of Si or Ge but Si–O, and nothing tested HfO₂, ZrO₂, a low-k film or any III–V compound but AlN. For Si–O bonds, ωB97M-V's barriers are 13 kJ/mol (19%) too high on average for four methylsiloxanes with H₃O⁺ and OH⁻, but 30 (30%) too low against six etch rates of silica. In our own tests, three new searches in place of the one, with an earlier and less thorough way of following them up, moved 102 barriers by 4 kJ/mol (6%) on average, 13 of them by over 10, and by at most 26. Converging and vibrating the structures again in a triple-zeta basis on every atom moved 21 smaller cases' barriers by 1.2 kJ/mol (1.4%) on average, and by at most 4. The forces leave out the grid's response. Adding it, on a finer grid, moved 34 structures' free energies by 0.3 kJ/mol on average (0.4% of a typical barrier), and by at most 3.", "separate_reactants": {"about": "The zero of every level is the cluster alone at 1 mol/L, and the etchant together with its waters at 1 mol/L, each in the continuum.", "cluster": {"centre": "Si2", "centre's_charge": 2.09, "centre's_neighbours": [{"atoms": "Si2–O5", "group": "O(Si), which leaves", "length_ang": 1.585, "bond_order": 0.78, "charge": -1.02, "hydrogen_bonds_accepted": 0}, {"atoms": "Si2–O1", "group": "OH", "length_ang": 1.609, "bond_order": 0.79, "charge": -0.91, "hydrogen_bonds_accepted": 0, "angle_from_the_leaving_atom": 111}, {"atoms": "Si2–F3", "group": "F", "length_ang": 1.598, "bond_order": 0.64, "charge": -0.58, "hydrogen_bonds_accepted": 0, "angle_from_the_leaving_atom": 110}, {"atoms": "Si2–F4", "group": "F", "length_ang": 1.598, "bond_order": 0.64, "charge": -0.58, "hydrogen_bonds_accepted": 0, "angle_from_the_leaving_atom": 110}], "highest_filled_eV": -11.554, "lowest_empty_eV": 0.622, "imaginary_modes_counted_as_real_per_cm": ["61i"]}, "etchant_with_its_waters": {"molecules": "H₃NO + 3 H₂O", "highest_filled_eV": -10.059}}, "mechanism": "associative: the centre takes a new group, and the bond breaks afterwards", "lowest_path_found": [{"point": "the reactants' complex", "molecules": "Si₂H₃O₂F₂⁻ + H₄NO⁺ + 3 H₂O", "free_energy_at_25_C_kJ_per_mol": {"ωB97M-V": 10.4, "PBE0-D3(BJ)": 2.1, "r²SCAN-D4": 0.4, "LC-ωPBE-D3(BJ)": 7.9, "CCSD(T)": 14.4, "ωB97M-V in C-PCM": 13.6}, "energy_without_thermal_terms_by_ωB97M-V_kJ_per_mol": -51.2, "centre": "Si2", "centre's_charge": 2.01, "centre's_neighbours": [{"atoms": "Si2–O5", "group": "O(Si), which leaves", "length_ang": 1.619, "bond_order": 0.73, "charge": -1.02, "hydrogen_bonds_accepted": 0}, {"atoms": "Si2–O1", "group": "O", "length_ang": 1.57, "bond_order": 0.96, "charge": -1.04, "hydrogen_bonds_accepted": 3, "angle_from_the_leaving_atom": 116}, {"atoms": "Si2–F3", "group": "F", "length_ang": 1.613, "bond_order": 0.61, "charge": -0.59, "hydrogen_bonds_accepted": 0, "angle_from_the_leaving_atom": 106}, {"atoms": "Si2–F4", "group": "F", "length_ang": 1.613, "bond_order": 0.61, "charge": -0.59, "hydrogen_bonds_accepted": 0, "angle_from_the_leaving_atom": 106}]}, {"point": "saddle 1", "what": "Between the two ends of its descents, Si2–O7 forms.", "unstable_mode_per_cm": "154i", "that_mode_mostly_changes": ["Si2–O7"], "free_energy_at_25_C_kJ_per_mol": {"ωB97M-V": 20.7, "PBE0-D3(BJ)": 24.4, "r²SCAN-D4": 15.7, "LC-ωPBE-D3(BJ)": 22.1, "CCSD(T)": 29.3, "ωB97M-V in C-PCM": 36.2}, "energy_without_thermal_terms_by_ωB97M-V_kJ_per_mol": -40.5, "centre": "Si2", "centre's_charge": 1.99, "centre's_neighbours": [{"atoms": "Si2–O5", "group": "O(Si), which leaves", "length_ang": 1.624, "bond_order": 0.72, "charge": -1.02, "hydrogen_bonds_accepted": 0}, {"atoms": "Si2–O1", "group": "OH", "length_ang": 1.609, "bond_order": 0.81, "charge": -0.93, "hydrogen_bonds_accepted": 0, "angle_from_the_leaving_atom": 121}, {"atoms": "Si2–F3", "group": "F", "length_ang": 1.639, "bond_order": 0.57, "charge": -0.62, "hydrogen_bonds_accepted": 0, "angle_from_the_leaving_atom": 99}, {"atoms": "Si2–F4", "group": "F", "length_ang": 1.621, "bond_order": 0.6, "charge": -0.58, "hydrogen_bonds_accepted": 0, "angle_from_the_leaving_atom": 114}, {"atoms": "Si2–O7", "group": "O(N)", "length_ang": 2.288, "bond_order": 0.22, "charge": -0.6, "hydrogen_bonds_accepted": 2, "angle_from_the_leaving_atom": 84}], "other_imaginary_modes_counted_as_real_per_cm": ["33i"]}, {"point": "intermediate 1", "what": "an adduct", "molecules": "Si₂H₇NO₃F₂ + 3 H₂O", "free_energy_at_25_C_kJ_per_mol": {"ωB97M-V": -2.0, "PBE0-D3(BJ)": 0.2, "r²SCAN-D4": -5.6, "LC-ωPBE-D3(BJ)": -3.5, "CCSD(T)": 3.7, "ωB97M-V in C-PCM": 3.9}, "energy_without_thermal_terms_by_ωB97M-V_kJ_per_mol": -66.6, "centre": "Si2", "centre's_charge": 1.97, "centre's_neighbours": [{"atoms": "Si2–O5", "group": "O(Si), which leaves", "length_ang": 1.656, "bond_order": 0.68, "charge": -1.03, "hydrogen_bonds_accepted": 0}, {"atoms": "Si2–O1", "group": "OH", "length_ang": 1.672, "bond_order": 0.69, "charge": -0.88, "hydrogen_bonds_accepted": 1, "angle_from_the_leaving_atom": 118}, {"atoms": "Si2–F3", "group": "F", "length_ang": 1.634, "bond_order": 0.59, "charge": -0.6, "hydrogen_bonds_accepted": 0, "angle_from_the_leaving_atom": 120}, {"atoms": "Si2–F4", "group": "F", "length_ang": 1.7, "bond_order": 0.52, "charge": -0.63, "hydrogen_bonds_accepted": 0, "angle_from_the_leaving_atom": 93}, {"atoms": "Si2–O7", "group": "O(N)", "length_ang": 1.802, "bond_order": 0.49, "charge": -0.63, "hydrogen_bonds_accepted": 0, "angle_from_the_leaving_atom": 91}]}, {"point": "saddle 2", "what": "Between the two ends of its descents, Si2–O9 forms.", "unstable_mode_per_cm": "81i", "that_mode_mostly_changes": ["Si2–O9"], "free_energy_at_25_C_kJ_per_mol": {"ωB97M-V": 34.8, "PBE0-D3(BJ)": 44.5, "r²SCAN-D4": 33.3, "LC-ωPBE-D3(BJ)": 38.8, "CCSD(T)": 45.8, "ωB97M-V in C-PCM": 41.0}, "energy_without_thermal_terms_by_ωB97M-V_kJ_per_mol": -38.9, "centre": "Si2", "centre's_charge": 1.92, "centre's_neighbours": [{"atoms": "Si2–O5", "group": "O(Si), which leaves", "length_ang": 1.68, "bond_order": 0.64, "charge": -1.02, "hydrogen_bonds_accepted": 0}, {"atoms": "Si2–O1", "group": "OH", "length_ang": 1.714, "bond_order": 0.63, "charge": -0.88, "hydrogen_bonds_accepted": 1, "angle_from_the_leaving_atom": 158}, {"atoms": "Si2–F3", "group": "F", "length_ang": 1.655, "bond_order": 0.56, "charge": -0.62, "hydrogen_bonds_accepted": 0, "angle_from_the_leaving_atom": 102}, {"atoms": "Si2–F4", "group": "F", "length_ang": 1.693, "bond_order": 0.52, "charge": -0.62, "hydrogen_bonds_accepted": 0, "angle_from_the_leaving_atom": 92}, {"atoms": "Si2–O7", "group": "O(N)", "length_ang": 1.79, "bond_order": 0.52, "charge": -0.62, "hydrogen_bonds_accepted": 0, "angle_from_the_leaving_atom": 85}, {"atoms": "Si2–O9", "group": "OH₂", "length_ang": 2.524, "bond_order": 0.13, "charge": -0.76, "hydrogen_bonds_accepted": 0, "angle_from_the_leaving_atom": 78}]}, {"point": "intermediate 2", "what": "an adduct", "molecules": "Si₂H₉NO₄F₂ + 2 H₂O", "free_energy_at_25_C_kJ_per_mol": {"ωB97M-V": 26.8, "PBE0-D3(BJ)": 34.1, "r²SCAN-D4": 22.8, "LC-ωPBE-D3(BJ)": 24.5, "CCSD(T)": 41.4, "ωB97M-V in C-PCM": 34.3}, "energy_without_thermal_terms_by_ωB97M-V_kJ_per_mol": -50.6, "centre": "Si2", "centre's_charge": 1.9, "centre's_neighbours": [{"atoms": "Si2–O5", "group": "O(Si), which leaves", "length_ang": 1.72, "bond_order": 0.56, "charge": -1.04, "hydrogen_bonds_accepted": 0}, {"atoms": "Si2–O1", "group": "OH", "length_ang": 1.734, "bond_order": 0.59, "charge": -0.89, "hydrogen_bonds_accepted": 1, "angle_from_the_leaving_atom": 92}, {"atoms": "Si2–F3", "group": "F", "length_ang": 1.696, "bond_order": 0.51, "charge": -0.64, "hydrogen_bonds_accepted": 0, "angle_from_the_leaving_atom": 171}, {"atoms": "Si2–F4", "group": "F", "length_ang": 1.689, "bond_order": 0.52, "charge": -0.63, "hydrogen_bonds_accepted": 0, "angle_from_the_leaving_atom": 96}, {"atoms": "Si2–O7", "group": "O(N)", "length_ang": 1.842, "bond_order": 0.48, "charge": -0.62, "hydrogen_bonds_accepted": 0, "angle_from_the_leaving_atom": 90}, {"atoms": "Si2–O9", "group": "OH₂", "length_ang": 1.95, "bond_order": 0.36, "charge": -0.7, "hydrogen_bonds_accepted": 0, "angle_from_the_leaving_atom": 86}]}, {"point": "saddle 3", "what": "Between the two ends of its descents, H19 moves from O9 to O11, H21 moves from O10 to O5 and H23 moves from O11 to O10.", "unstable_mode_per_cm": "603i", "that_mode_mostly_changes": ["O11–H23", "O10–H23"], "free_energy_at_25_C_kJ_per_mol": {"ωB97M-V": 57.1, "PBE0-D3(BJ)": 59.8, "r²SCAN-D4": 42.1, "LC-ωPBE-D3(BJ)": 52.5, "CCSD(T)": 77.9, "ωB97M-V in C-PCM": 70.1}, "energy_without_thermal_terms_by_ωB97M-V_kJ_per_mol": -12.8, "centre": "Si2", "centre's_charge": 1.87, "centre's_neighbours": [{"atoms": "Si2–O5", "group": "O(Si), which leaves", "length_ang": 1.793, "bond_order": 0.5, "charge": -0.98, "hydrogen_bonds_accepted": 1}, {"atoms": "Si2–O1", "group": "OH", "length_ang": 1.733, "bond_order": 0.59, "charge": -0.96, "hydrogen_bonds_accepted": 0, "angle_from_the_leaving_atom": 93}, {"atoms": "Si2–F3", "group": "F", "length_ang": 1.71, "bond_order": 0.5, "charge": -0.65, "hydrogen_bonds_accepted": 0, "angle_from_the_leaving_atom": 91}, {"atoms": "Si2–F4", "group": "F", "length_ang": 1.721, "bond_order": 0.48, "charge": -0.64, "hydrogen_bonds_accepted": 0, "angle_from_the_leaving_atom": 89}, {"atoms": "Si2–O7", "group": "O(N)", "length_ang": 1.876, "bond_order": 0.45, "charge": -0.63, "hydrogen_bonds_accepted": 0, "angle_from_the_leaving_atom": 175}, {"atoms": "Si2–O9", "group": "OH", "length_ang": 1.784, "bond_order": 0.52, "charge": -0.86, "hydrogen_bonds_accepted": 1, "angle_from_the_leaving_atom": 93}], "other_changing_bonds": [{"atoms": "O5–H21", "length_ang": 1.514, "bond_order": 0.18}, {"atoms": "O9–H19", "length_ang": 1.507, "bond_order": 0.2}, {"atoms": "O10–H21", "length_ang": 1.035, "bond_order": 0.64}, {"atoms": "O10–H23", "length_ang": 1.176, "bond_order": 0.45}, {"atoms": "O11–H19", "length_ang": 1.037, "bond_order": 0.64}, {"atoms": "O11–H23", "length_ang": 1.247, "bond_order": 0.39}]}, {"point": "intermediate 3", "what": "an adduct", "molecules": "Si₂H₉NO₄F₂ + 2 H₂O", "free_energy_at_25_C_kJ_per_mol": {"ωB97M-V": 44.8, "PBE0-D3(BJ)": 53.9, "r²SCAN-D4": 41.1, "LC-ωPBE-D3(BJ)": 44.0, "CCSD(T)": 60.1, "ωB97M-V in C-PCM": 52.6}, "energy_without_thermal_terms_by_ωB97M-V_kJ_per_mol": -31.3, "centre": "Si2", "centre's_charge": 1.89, "centre's_neighbours": [{"atoms": "Si2–O5", "group": "OH(Si), which leaves", "length_ang": 1.928, "bond_order": 0.37, "charge": -0.83, "hydrogen_bonds_accepted": 0}, {"atoms": "Si2–O1", "group": "OH", "length_ang": 1.749, "bond_order": 0.56, "charge": -0.89, "hydrogen_bonds_accepted": 1, "angle_from_the_leaving_atom": 91}, {"atoms": "Si2–F3", "group": "F", "length_ang": 1.697, "bond_order": 0.51, "charge": -0.64, "hydrogen_bonds_accepted": 0, "angle_from_the_leaving_atom": 88}, {"atoms": "Si2–F4", "group": "F", "length_ang": 1.71, "bond_order": 0.49, "charge": -0.63, "hydrogen_bonds_accepted": 0, "angle_from_the_leaving_atom": 84}, {"atoms": "Si2–O7", "group": "O(N)", "length_ang": 1.826, "bond_order": 0.48, "charge": -0.62, "hydrogen_bonds_accepted": 0, "angle_from_the_leaving_atom": 173}, {"atoms": "Si2–O9", "group": "OH", "length_ang": 1.715, "bond_order": 0.62, "charge": -0.96, "hydrogen_bonds_accepted": 0, "angle_from_the_leaving_atom": 91}]}, {"point": "saddle 4", "what": "Between the two ends of its descents, Si2–O5 breaks.", "unstable_mode_per_cm": "88i", "that_mode_mostly_changes": ["Si2–O5"], "free_energy_at_25_C_kJ_per_mol": {"ωB97M-V": 45.3, "PBE0-D3(BJ)": 56.3, "r²SCAN-D4": 44.6, "LC-ωPBE-D3(BJ)": 48.5, "CCSD(T)": 58.6, "ωB97M-V in C-PCM": 51.3}, "energy_without_thermal_terms_by_ωB97M-V_kJ_per_mol": -24.4, "centre": "Si2", "centre's_charge": 1.92, "centre's_neighbours": [{"atoms": "Si2–O5", "group": "OH(Si), which leaves", "length_ang": 2.312, "bond_order": 0.19, "charge": -0.86, "hydrogen_bonds_accepted": 0}, {"atoms": "Si2–O1", "group": "OH", "length_ang": 1.707, "bond_order": 0.62, "charge": -0.92, "hydrogen_bonds_accepted": 0, "angle_from_the_leaving_atom": 80}, {"atoms": "Si2–F3", "group": "F", "length_ang": 1.679, "bond_order": 0.52, "charge": -0.61, "hydrogen_bonds_accepted": 1, "angle_from_the_leaving_atom": 78}, {"atoms": "Si2–F4", "group": "F", "length_ang": 1.683, "bond_order": 0.54, "charge": -0.63, "hydrogen_bonds_accepted": 0, "angle_from_the_leaving_atom": 84}, {"atoms": "Si2–O7", "group": "O(N)", "length_ang": 1.792, "bond_order": 0.51, "charge": -0.63, "hydrogen_bonds_accepted": 0, "angle_from_the_leaving_atom": 85}, {"atoms": "Si2–O9", "group": "OH", "length_ang": 1.705, "bond_order": 0.63, "charge": -0.9, "hydrogen_bonds_accepted": 1, "angle_from_the_leaving_atom": 177}]}, {"point": "the products' complex", "molecules": "SiH₅NO₃F₂ + SiH₄O + 2 H₂O", "free_energy_at_25_C_kJ_per_mol": {"ωB97M-V": 8.1, "PBE0-D3(BJ)": 10.8, "r²SCAN-D4": 1.6, "LC-ωPBE-D3(BJ)": 8.5, "CCSD(T)": 15.0, "ωB97M-V in C-PCM": 12.6}, "energy_without_thermal_terms_by_ωB97M-V_kJ_per_mol": -60.5, "centre": "Si2", "centre's_charge": 1.95, "centre's_neighbours": [{"atoms": "Si2–O5", "group": "OH(Si), which leaves", "length_ang": 4.037, "bond_order": 0, "charge": -0.91, "hydrogen_bonds_accepted": 1}, {"atoms": "Si2–O1", "group": "OH", "length_ang": 1.673, "bond_order": 0.69, "charge": -0.9, "hydrogen_bonds_accepted": 1}, {"atoms": "Si2–F3", "group": "F", "length_ang": 1.686, "bond_order": 0.5, "charge": -0.65, "hydrogen_bonds_accepted": 0}, {"atoms": "Si2–F4", "group": "F", "length_ang": 1.698, "bond_order": 0.5, "charge": -0.65, "hydrogen_bonds_accepted": 0}, {"atoms": "Si2–O7", "group": "O(N)", "length_ang": 1.733, "bond_order": 0.59, "charge": -0.62, "hydrogen_bonds_accepted": 0}, {"atoms": "Si2–O9", "group": "OH", "length_ang": 1.676, "bond_order": 0.69, "charge": -0.88, "hydrogen_bonds_accepted": 1}], "imaginary_modes_counted_as_real_per_cm": ["18i"]}], "barrier": {"at_25_C_kJ_per_mol": {"ωB97M-V": 64.0, "PBE0-D3(BJ)": 65.7, "r²SCAN-D4": 57.1, "LC-ωPBE-D3(BJ)": 60.8, "CCSD(T)": 77.9, "ωB97M-V in C-PCM": 70.7}, "range_over_the_methods_kJ_per_mol": 20.8, "that_range_as_percent_of_ωB97M-V's_barrier": 33, "by_ωB97M-V_it_runs": "from intermediate 5, a side well that is reached more easily than that top, to saddle 3", "its_parts_by_ωB97M-V_kJ_per_mol": {"energy_in_a_vacuum": 117.7, "the_continuum": -51.3, "zero_point_energy": -9.8, "thermal_enthalpy": -5.3, "minus_T_times_entropy": 12.7}, "the_same_rise_by_the_structures'_B3LYP-D4_kJ_per_mol": 69.5}, "rates": [{"celsius": 25, "barrier_by_ωB97M-V_kJ_per_mol": 64.0, "log10_of_the_rate_per_second_with_1_mol_per_L_of_etchant": {"ωB97M-V": 1.6, "PBE0-D3(BJ)": 1.3, "r²SCAN-D4": 2.8, "LC-ωPBE-D3(BJ)": 2.1, "CCSD(T)": -0.9, "ωB97M-V in C-PCM": 0.4}, "log10_of_the_dilute_rate_constant_from_the_separate_reactants_by_ωB97M-V_L_per_mol_s": 2.8}, {"celsius": 80, "barrier_by_ωB97M-V_kJ_per_mol": 69.8, "log10_of_the_rate_per_second_with_1_mol_per_L_of_etchant": {"ωB97M-V": 2.5, "PBE0-D3(BJ)": 2.1, "r²SCAN-D4": 4.4, "LC-ωPBE-D3(BJ)": 3.2, "CCSD(T)": -0.5, "ωB97M-V in C-PCM": 0.6}}], "another_path": {"mechanism": "associative: the centre takes a new group, and the bond breaks afterwards", "points": ["the reactants' complex", "saddle 1", "intermediate 1", {"point": "saddle 5", "what": "Between the two ends of its descents, H16 moves from O9 to O10, H20 moves from N8 to O9 and H21 moves from O10 to O5.", "unstable_mode_per_cm": "606i", "that_mode_mostly_changes": ["O5–H21", "O10–H21"], "free_energy_at_25_C_kJ_per_mol": {"ωB97M-V": 61.0, "PBE0-D3(BJ)": 61.7, "r²SCAN-D4": 48.8, "LC-ωPBE-D3(BJ)": 61.1, "CCSD(T)": 72.6, "ωB97M-V in C-PCM": 72.8}, "energy_without_thermal_terms_by_ωB97M-V_kJ_per_mol": 3.2, "note": "By ωB97M-V, with the thermal terms, it lies under a neighbouring minimum, and so is no barrier from that side.", "centre": "Si2", "centre's_charge": 1.95, "centre's_neighbours": [{"atoms": "Si2–O5", "group": "O(Si), which leaves", "length_ang": 1.836, "bond_order": 0.45, "charge": -0.92, "hydrogen_bonds_accepted": 1}, {"atoms": "Si2–O1", "group": "OH", "length_ang": 1.645, "bond_order": 0.76, "charge": -0.93, "hydrogen_bonds_accepted": 0, "angle_from_the_leaving_atom": 93}, {"atoms": "Si2–F3", "group": "F", "length_ang": 1.688, "bond_order": 0.52, "charge": -0.63, "hydrogen_bonds_accepted": 0, "angle_from_the_leaving_atom": 175}, {"atoms": "Si2–F4", "group": "F", "length_ang": 1.644, "bond_order": 0.58, "charge": -0.59, "hydrogen_bonds_accepted": 0, "angle_from_the_leaving_atom": 87}, {"atoms": "Si2–O7", "group": "O(N)", "length_ang": 1.682, "bond_order": 0.66, "charge": -0.66, "hydrogen_bonds_accepted": 0, "angle_from_the_leaving_atom": 85}], "other_changing_bonds": [{"atoms": "O5–H21", "length_ang": 1.223, "bond_order": 0.4}, {"atoms": "O9–H16", "length_ang": 1.548, "bond_order": 0.19}, {"atoms": "O10–H16", "length_ang": 1.029, "bond_order": 0.65}, {"atoms": "O10–H21", "length_ang": 1.197, "bond_order": 0.43}]}, {"point": "intermediate 4", "what": "an adduct", "molecules": "Si₂H₇NO₃F₂ + 3 H₂O", "free_energy_at_25_C_kJ_per_mol": {"ωB97M-V": 61.4, "PBE0-D3(BJ)": 66.2, "r²SCAN-D4": 56.1, "LC-ωPBE-D3(BJ)": 65.3, "CCSD(T)": 70.0, "ωB97M-V in C-PCM": 68.7}, "energy_without_thermal_terms_by_ωB97M-V_kJ_per_mol": -4.9, "centre": "Si2", "centre's_charge": 1.96, "centre's_neighbours": [{"atoms": "Si2–O5", "group": "OH(Si), which leaves", "length_ang": 1.927, "bond_order": 0.37, "charge": -0.84, "hydrogen_bonds_accepted": 0}, {"atoms": "Si2–O1", "group": "OH", "length_ang": 1.632, "bond_order": 0.78, "charge": -0.93, "hydrogen_bonds_accepted": 0, "angle_from_the_leaving_atom": 91}, {"atoms": "Si2–F3", "group": "F", "length_ang": 1.669, "bond_order": 0.54, "charge": -0.62, "hydrogen_bonds_accepted": 0, "angle_from_the_leaving_atom": 175}, {"atoms": "Si2–F4", "group": "F", "length_ang": 1.634, "bond_order": 0.59, "charge": -0.58, "hydrogen_bonds_accepted": 0, "angle_from_the_leaving_atom": 84}, {"atoms": "Si2–O7", "group": "O(N)", "length_ang": 1.67, "bond_order": 0.68, "charge": -0.66, "hydrogen_bonds_accepted": 0, "angle_from_the_leaving_atom": 83}]}, {"point": "saddle 6", "what": "Between the two ends of its descents, Si2–O5 breaks.", "unstable_mode_per_cm": "142i", "that_mode_mostly_changes": ["Si2–O5"], "free_energy_at_25_C_kJ_per_mol": {"ωB97M-V": 65.1, "PBE0-D3(BJ)": 71.6, "r²SCAN-D4": 61.2, "LC-ωPBE-D3(BJ)": 72.7, "CCSD(T)": 74.0, "ωB97M-V in C-PCM": 70.2}, "energy_without_thermal_terms_by_ωB97M-V_kJ_per_mol": 1.7, "centre": "Si2", "centre's_charge": 2.0, "centre's_neighbours": [{"atoms": "Si2–O5", "group": "OH(Si), which leaves", "length_ang": 2.279, "bond_order": 0.21, "charge": -0.87, "hydrogen_bonds_accepted": 0}, {"atoms": "Si2–O1", "group": "OH", "length_ang": 1.609, "bond_order": 0.82, "charge": -0.92, "hydrogen_bonds_accepted": 0, "angle_from_the_leaving_atom": 86}, {"atoms": "Si2–F3", "group": "F", "length_ang": 1.636, "bond_order": 0.58, "charge": -0.61, "hydrogen_bonds_accepted": 0, "angle_from_the_leaving_atom": 175}, {"atoms": "Si2–F4", "group": "F", "length_ang": 1.609, "bond_order": 0.62, "charge": -0.57, "hydrogen_bonds_accepted": 0, "angle_from_the_leaving_atom": 79}, {"atoms": "Si2–O7", "group": "O(N)", "length_ang": 1.653, "bond_order": 0.69, "charge": -0.66, "hydrogen_bonds_accepted": 0, "angle_from_the_leaving_atom": 79}]}, "the products' complex"], "barrier_at_25_C_kJ_per_mol": {"ωB97M-V": 72.0, "PBE0-D3(BJ)": 77.4, "r²SCAN-D4": 73.7, "LC-ωPBE-D3(BJ)": 81.0, "CCSD(T)": 74.0, "ωB97M-V in C-PCM": 73.4}}, "other_minima": [{"point": "intermediate 5", "what": "an adduct", "molecules": "Si₂H₅O₃F₂⁻ + H₄NO⁺ + 2 H₂O", "free_energy_at_25_C_kJ_per_mol": {"ωB97M-V": -6.9, "PBE0-D3(BJ)": -5.9, "r²SCAN-D4": -12.5, "LC-ωPBE-D3(BJ)": -8.3, "CCSD(T)": 1.8, "ωB97M-V in C-PCM": -0.6}, "energy_without_thermal_terms_by_ωB97M-V_kJ_per_mol": -79.2, "centre": "Si2", "centre's_charge": 1.95, "centre's_neighbours": [{"atoms": "Si2–O5", "group": "O(Si), which leaves", "length_ang": 1.661, "bond_order": 0.68, "charge": -1.02, "hydrogen_bonds_accepted": 0}, {"atoms": "Si2–O1", "group": "OH", "length_ang": 1.685, "bond_order": 0.67, "charge": -0.88, "hydrogen_bonds_accepted": 1, "angle_from_the_leaving_atom": 120}, {"atoms": "Si2–F3", "group": "F", "length_ang": 1.713, "bond_order": 0.47, "charge": -0.63, "hydrogen_bonds_accepted": 1, "angle_from_the_leaving_atom": 91}, {"atoms": "Si2–F4", "group": "F", "length_ang": 1.733, "bond_order": 0.48, "charge": -0.65, "hydrogen_bonds_accepted": 0, "angle_from_the_leaving_atom": 92}, {"atoms": "Si2–O9", "group": "OH", "length_ang": 1.682, "bond_order": 0.68, "charge": -0.88, "hydrogen_bonds_accepted": 1, "angle_from_the_leaving_atom": 120}]}], "ways_into_side_wells": [{"from": "the reactants' complex", "to": "intermediate 5", "point": "saddle 7", "what": "Between the two ends of its descents, Si2–O9 forms and H23 moves from O9 to O7.", "unstable_mode_per_cm": "168i", "that_mode_mostly_changes": ["Si2–O9"], "free_energy_at_25_C_kJ_per_mol": {"ωB97M-V": 42.8, "PBE0-D3(BJ)": 42.0, "r²SCAN-D4": 34.1, "LC-ωPBE-D3(BJ)": 43.5, "CCSD(T)": 52.6, "ωB97M-V in C-PCM": 48.9}, "energy_without_thermal_terms_by_ωB97M-V_kJ_per_mol": -25.0, "centre": "Si2", "centre's_charge": 2.0, "centre's_neighbours": [{"atoms": "Si2–O5", "group": "O(Si), which leaves", "length_ang": 1.62, "bond_order": 0.73, "charge": -1.02, "hydrogen_bonds_accepted": 0}, {"atoms": "Si2–O1", "group": "OH", "length_ang": 1.621, "bond_order": 0.78, "charge": -0.91, "hydrogen_bonds_accepted": 1, "angle_from_the_leaving_atom": 122}, {"atoms": "Si2–F3", "group": "F", "length_ang": 1.616, "bond_order": 0.62, "charge": -0.59, "hydrogen_bonds_accepted": 0, "angle_from_the_leaving_atom": 116}, {"atoms": "Si2–F4", "group": "F", "length_ang": 1.642, "bond_order": 0.57, "charge": -0.62, "hydrogen_bonds_accepted": 0, "angle_from_the_leaving_atom": 99}, {"atoms": "Si2–O9", "group": "OH₂", "length_ang": 2.249, "bond_order": 0.23, "charge": -0.75, "hydrogen_bonds_accepted": 0, "angle_from_the_leaving_atom": 83}], "other_changing_bonds": [{"atoms": "O7–H23", "length_ang": 1.564, "bond_order": 0.18}, {"atoms": "O9–H23", "length_ang": 1.021, "bond_order": 0.67}]}], "net_reaction": {"about": "That bond's reaction with the neutral reagent, between separate molecules in the continuum with no explicit water, each at 1 mol/L but for water, which is pure. Against eight measured equilibria, ωB97M-V's net reactions are 28 kJ/mol (109%) too favourable for the four in which HF replaces a borate's OH, and 6 (47%) off on average for the rest.", "smiles": "NO + O[Si](F)(F)O[SiH3] >> NO[Si](O)(F)F + O[SiH3]", "free_energy_at_25_C_kJ_per_mol": {"ωB97M-V": 20.2, "PBE0-D3(BJ)": 22.2, "r²SCAN-D4": 18.4, "LC-ωPBE-D3(BJ)": 24.6, "CCSD(T)": 21.5, "ωB97M-V in C-PCM": 23.7}, "energy_without_thermal_terms_by_ωB97M-V_kJ_per_mol": 22.6}, "other_saddles_or_held_points": {"about": "These are the structures' own B3LYP-D4 energies, with no thermal terms, above the reactants' complex. None is on the paths above.", "list": [{"between": ["intermediate 3", "an adduct"], "is_a_saddle": true, "energy_kJ_per_mol": 56.6, "changing_bonds_ang": ["O–H 1.31", "O–H 1.12"]}, {"between": ["the products' complex", "intermediate 1"], "is_a_saddle": true, "energy_kJ_per_mol": 75.7, "changing_bonds_ang": ["Si–O 2.34"]}]}, "starts_in_the_search": 10107, "series": ["Si–OSiH₃, with OH or F on the centre, in which what changes is the number of F groups on the centre", "Si(OH)F₂–OSiH₃ with each etchant"], "structures_ang": {"the separate cluster": ["O -1.799 0.250 1.042", "Si -0.204 0.268 1.256", "F 0.288 1.692 1.790", "F 0.234 -0.749 2.408", "O 0.548 -0.094 -0.092", "Si 0.784 -0.392 -1.704", "H -2.414 0.453 1.764", "H -0.520 -0.711 -2.328", "H 1.712 -1.537 -1.819", "H 1.371 0.819 -2.318"], "the reactants' complex": ["O -0.093 -0.532 0.842", "Si 0.896 -1.397 1.700", "F 1.039 -0.874 3.219", "F 0.367 -2.907 1.908", "O 2.405 -1.522 1.126", "Si 3.404 -1.079 -0.115", "O 0.413 1.786 -0.142", "N -0.441 1.812 -1.254", "O -2.940 2.157 -0.157", "O -0.410 -0.935 -1.836", "O -2.655 -0.032 1.427", "H -0.294 -0.984 -0.854", "H 4.596 -1.953 -0.060", "H 3.802 0.338 0.051", "H 2.701 -1.253 -1.408", "H 0.430 -1.255 -2.200", "H -0.106 2.545 -1.892", "H -0.420 0.879 -1.738", "H 0.237 0.883 0.310", "H -3.679 2.026 -0.771", "H -3.179 -0.795 1.142", "H -1.433 2.020 -0.945", "H -1.709 -0.275 1.226", "H -2.930 1.348 0.421"], "saddle 1": ["O 1.443 -1.314 0.905", "Si -0.102 -1.761 0.974", "F 0.115 -3.270 1.575", "F -1.021 -1.254 2.208", "O -0.935 -2.136 -0.369", "Si -1.225 -1.581 -1.899", "O -0.515 0.405 0.360", "N -1.785 0.863 0.682", "O 0.647 1.909 -1.545", "O 1.040 1.827 2.180", "O 2.745 0.518 -0.506", "H 0.553 1.294 1.511", "H -2.240 -0.500 -1.869", "H -1.756 -2.723 -2.675", "H 0.024 -1.084 -2.518", "H 1.732 1.231 2.502", "H -1.798 1.893 0.741", "H -2.090 0.488 1.595", "H 0.127 1.352 -0.907", "H 2.086 1.098 -0.964", "H 1.825 -0.552 0.386", "H -2.486 0.584 -0.026", "H 3.232 1.111 0.086", "H 0.384 1.603 -2.426"], "intermediate 1": ["O 0.196 0.339 -1.741", "Si 0.338 -1.226 -1.171", "F 1.802 -1.873 -0.841", "F 0.412 -1.871 -2.743", "O -1.046 -2.056 -0.797", "Si -2.125 -3.008 -1.603", "O 0.429 -0.571 0.505", "N -0.721 0.063 0.961", "O 1.065 2.657 -0.524", "O 2.116 2.454 1.989", "O 0.180 1.098 3.322", "H 0.077 0.428 -2.699", "H -1.487 -4.267 -2.055", "H -2.692 -2.293 -2.773", "H -3.215 -3.327 -0.651", "H 2.937 1.941 1.947", "H -1.506 -0.605 1.016", "H -0.995 0.836 0.334", "H 0.798 1.826 -0.981", "H 1.638 3.121 -1.153", "H 1.785 2.492 1.055", "H 0.909 1.634 2.911", "H -0.391 1.740 3.772", "H -0.507 0.464 1.920"], "saddle 2": ["O -1.595 -0.425 0.249", "Si -0.152 -1.321 0.021", "F -0.405 -2.550 1.100", "F -0.847 -2.122 -1.299", "O 1.402 -1.657 -0.525", "Si 2.017 -2.542 -1.757", "O 0.659 -0.213 1.170", "N -0.087 0.368 2.196", "O 0.207 0.517 -1.672", "O -0.007 3.084 1.692", "O -1.586 2.235 -0.370", "H -2.368 -0.837 -0.162", "H 1.575 -3.959 -1.695", "H 1.648 -1.987 -3.084", "H 3.496 -2.506 -1.628", "H -1.091 0.154 2.070", "H 0.028 1.417 2.149", "H 0.236 0.011 3.106", "H -2.420 2.600 -0.700", "H -0.319 1.298 -1.405", "H 0.841 3.390 1.335", "H -0.585 2.942 0.904", "H 1.131 0.799 -1.602", "H -1.777 1.306 -0.090"], "intermediate 2": ["O 1.861 0.573 -0.034", "Si 0.407 1.127 0.731", "F 0.876 2.747 0.558", "F 1.025 1.042 2.301", "O -0.275 -0.452 0.730", "Si 0.117 -1.871 1.436", "O -1.161 1.804 1.420", "N -2.323 1.152 1.049", "O -0.469 1.342 -0.997", "O 2.062 -1.346 -1.861", "O -0.439 -0.699 -2.608", "H 2.511 1.277 -0.166", "H -0.570 -2.961 0.697", "H 1.578 -2.129 1.413", "H -0.339 -1.912 2.852", "H -3.036 1.277 1.781", "H -2.119 0.140 0.924", "H -2.692 1.520 0.158", "H -0.466 0.544 -1.626", "H -0.171 2.118 -1.496", "H 2.227 -2.188 -1.412", "H 2.032 -0.656 -1.138", "H 0.451 -1.085 -2.389", "H -1.086 -1.363 -2.324"], "saddle 3": ["O -1.101 0.773 0.853", "Si 0.523 0.881 0.256", "F 1.094 1.607 1.696", "F 2.099 1.032 -0.418", "O 0.965 -0.748 0.859", "Si 2.466 -1.416 0.910", "O 0.226 2.626 -0.366", "N -0.983 2.770 -1.023", "O -0.088 0.259 -1.300", "O -0.963 -2.403 0.908", "O -1.702 -1.701 -1.280", "H -1.159 1.072 1.769", "H 2.330 -2.709 1.634", "H 3.441 -0.576 1.649", "H 3.012 -1.712 -0.439", "H -1.025 3.694 -1.474", "H -1.774 2.670 -0.366", "H -1.078 2.022 -1.736", "H -1.080 -0.875 -1.352", "H 0.624 0.126 -1.941", "H -0.187 -1.722 0.989", "H -1.609 -2.184 1.600", "H -1.416 -2.117 -0.139", "H -2.614 -1.367 -1.286"], "intermediate 3": ["O -0.301 0.736 -1.046", "Si -0.994 -0.434 0.053", "F -1.674 -1.546 1.139", "F -2.110 0.729 0.622", "O 0.108 0.203 1.501", "Si -0.386 1.243 2.734", "O -2.207 -0.990 -1.194", "N -1.693 -1.048 -2.479", "O 0.235 -1.530 -0.427", "O 2.347 1.013 -1.343", "O 2.636 0.069 1.158", "H -0.728 1.601 -0.990", "H -0.683 2.591 2.208", "H -1.554 0.663 3.423", "H 0.770 1.315 3.658", "H -2.466 -1.010 -3.157", "H -1.054 -0.240 -2.625", "H -1.157 -1.917 -2.631", "H 1.124 0.084 1.371", "H 0.147 -2.388 0.006", "H 2.633 0.428 -2.061", "H 1.357 0.902 -1.291", "H 2.681 0.367 0.208", "H 2.972 -0.841 1.162"], "saddle 4": ["O -1.004 -0.617 -1.133", "Si -0.873 0.609 0.046", "F -0.159 1.843 0.934", "F -1.613 1.749 -0.947", "O 1.000 1.079 -1.226", "Si 1.592 0.013 -2.357", "O 0.228 -0.447 0.988", "N 0.105 -1.828 0.841", "O -2.221 0.323 1.050", "O -2.259 -2.081 2.280", "O 2.398 2.783 0.286", "H -1.600 -0.409 -1.864", "H 2.896 0.547 -2.827", "H 0.657 -0.066 -3.499", "H 1.814 -1.334 -1.781", "H 0.994 -2.266 1.114", "H -0.117 -2.055 -0.144", "H -0.678 -2.175 1.454", "H -2.384 -1.164 1.923", "H -3.054 0.679 0.712", "H -2.188 -1.976 3.241", "H 1.631 1.686 -0.752", "H 3.171 2.413 0.741", "H 1.666 2.696 0.923"], "the products' complex": ["O -2.129 -0.477 2.422", "Si -1.751 0.190 0.935", "F -0.696 -1.091 0.638", "F -2.739 1.548 1.188", "O 1.423 -0.185 -1.530", "Si 2.791 -0.067 -2.455", "O -0.437 1.320 0.923", "N 0.886 0.866 0.960", "O -2.560 -0.188 -0.483", "O 0.559 -0.520 3.394", "O -0.920 -0.803 -2.588", "H -2.748 0.047 2.952", "H 2.624 0.941 -3.532", "H 3.876 0.350 -1.538", "H 3.130 -1.373 -3.075", "H 1.478 1.700 1.064", "H 1.142 0.379 0.060", "H 1.018 0.250 1.798", "H -1.572 -0.590 -1.874", "H -3.290 0.411 -0.702", "H 0.926 -1.414 3.465", "H -0.405 -0.653 3.266", "H 0.546 -0.418 -1.960", "H -1.154 -0.222 -3.328"], "saddle 5": ["O -0.102 1.224 -1.441", "Si -0.654 -0.324 -1.398", "F -2.004 0.074 -2.329", "F -0.155 -1.372 -2.562", "O 0.770 -0.905 -0.395", "Si 2.106 -1.797 -0.856", "O -1.589 -0.910 -0.129", "N -2.862 -0.331 0.185", "O -1.614 1.270 1.998", "O 0.684 0.124 1.791", "O 2.183 1.881 -0.036", "H 0.734 1.432 -0.962", "H 3.026 -1.767 0.304", "H 2.756 -1.182 -2.035", "H 1.720 -3.193 -1.156", "H -0.229 0.586 1.904", "H -3.396 -1.106 0.587", "H -3.321 -0.097 -0.703", "H -1.567 2.192 1.699", "H -2.215 0.802 1.342", "H 0.730 -0.435 0.733", "H 0.779 -0.518 2.515", "H 2.270 2.836 0.108", "H 1.952 1.516 0.837"], "intermediate 4": ["O -0.075 1.222 -1.428", "Si -0.691 -0.289 -1.435", "F -2.016 0.135 -2.358", "F -0.156 -1.340 -2.566", "O 0.792 -0.953 -0.401", "Si 2.136 -1.855 -0.896", "O -1.587 -0.911 -0.170", "N -2.864 -0.351 0.170", "O -1.689 1.341 1.996", "O 0.745 0.234 1.847", "O 2.154 1.826 0.030", "H 0.760 1.418 -0.934", "H 3.052 -1.852 0.265", "H 2.753 -1.197 -2.064", "H 1.702 -3.228 -1.224", "H -0.162 0.644 1.961", "H -3.355 -1.129 0.620", "H -3.364 -0.171 -0.708", "H -1.662 2.254 1.672", "H -2.245 0.841 1.332", "H 0.787 -0.562 0.557", "H 0.931 -0.270 2.654", "H 2.221 2.775 0.217", "H 1.834 1.420 0.862"], "saddle 6": ["O -0.102 1.170 -1.387", "Si -0.859 -0.240 -1.544", "F -2.117 0.267 -2.458", "F -0.252 -1.306 -2.586", "O 0.843 -1.129 -0.315", "Si 2.250 -1.817 -0.890", "O -1.696 -0.970 -0.319", "N -2.884 -0.325 0.181", "O -1.649 1.480 1.879", "O 0.733 0.210 1.953", "O 2.083 1.692 0.065", "H 0.732 1.307 -0.859", "H 3.228 -1.866 0.222", "H 2.786 -1.006 -2.006", "H 1.951 -3.185 -1.370", "H -0.152 0.668 1.994", "H -3.294 -1.042 0.786", "H -3.530 -0.227 -0.611", "H -1.521 2.338 1.445", "H -2.199 0.944 1.242", "H 0.825 -0.726 0.603", "H 0.891 -0.178 2.826", "H 2.154 2.643 0.235", "H 1.780 1.296 0.912"], "intermediate 5": ["O -1.233 0.068 0.810", "Si -0.853 0.238 -0.823", "F 0.245 -1.066 -0.659", "F -1.929 1.592 -0.944", "O -1.717 -0.608 -1.960", "Si -3.082 -0.317 -2.833", "O 1.501 0.783 2.803", "N 0.784 -0.407 2.630", "O 0.440 1.206 -1.294", "O 2.511 1.343 0.467", "O 2.181 -2.131 0.941", "H -1.884 0.712 1.126", "H -4.255 -0.097 -1.951", "H -3.328 -1.520 -3.665", "H -2.916 0.856 -3.727", "H 1.607 -1.795 0.221", "H 0.489 -0.728 3.560", "H -0.062 -0.248 2.018", "H 3.169 0.678 0.214", "H 0.182 2.117 -1.502", "H 1.897 1.000 1.893", "H 1.385 -1.140 2.170", "H 1.796 1.276 -0.217", "H 3.071 -1.813 0.723"], "saddle 7": ["O 1.190 0.340 0.902", "Si 0.528 -1.083 1.308", "F -1.015 -1.096 1.788", "F 1.150 -1.175 2.825", "O 1.097 -2.485 0.727", "Si 1.545 -3.284 -0.648", "O -1.462 1.313 -1.404", "N -2.121 1.974 -0.371", "O -0.483 -0.970 -0.698", "O 1.160 1.656 -1.381", "O -0.240 2.644 1.634", "H 1.198 0.721 -0.025", "H 2.265 -2.371 -1.565", "H 0.353 -3.847 -1.323", "H 2.443 -4.384 -0.230", "H -1.465 2.247 0.405", "H -2.862 1.383 0.037", "H 1.496 1.194 -2.164", "H -0.588 2.607 2.538", "H -1.192 -1.627 -0.775", "H -2.576 2.831 -0.717", "H 0.161 1.636 -1.471", "H -0.919 -0.079 -0.943", "H 0.339 1.856 1.550"]}, "run_times": ["search by a learned potential (OrbMol-v2) plus a model of solvation (24 atoms): 950 s on 32 vCPUs (AMD EPYC).", "convergence of saddles, with the descents to their ends, by B3LYP-D4 in C-PCM water, in PySCF, 10 runs (24 atoms): 263 to 992 s each on 8 vCPUs (AMD EPYC, Intel Xeon).", "relaxation of the lowest candidates by B3LYP-D4 in C-PCM water, in PySCF, 7 runs (24 atoms): 225 to 700 s each on 8 vCPUs (AMD EPYC).", "vibrations by B3LYP-D4 in C-PCM water, in PySCF, 14 runs (24 atoms): 530 to 912 s each on 16 vCPUs (AMD EPYC, Intel Xeon).", "def2-TZVPD single points in PySCF, in four functionals in SMD water, and in ωB97M-V also in C-PCM and a vacuum, 23 runs (5 to 24 atoms): 28 to 972 s each on 4 vCPUs (AMD EPYC, Intel Xeon).", "search by a learned potential (OrbMol-v2) plus a model of solvation, 4 runs (5 to 10 atoms): 18 to 237 s each on 4 vCPUs (AMD EPYC, Intel Xeon).", "relaxation of the lowest candidates by B3LYP-D4 in C-PCM water, in PySCF, 7 runs (5 to 14 atoms): 17 to 294 s each on 4 vCPUs (AMD EPYC).", "vibrations by B3LYP-D4 in C-PCM water, in PySCF, 7 runs (5 to 14 atoms): 11 to 194 s each on 4 vCPUs (AMD EPYC, Intel Xeon).", "search by a learned potential (OrbMol-v2) plus a model of solvation, 3 runs (5 to 14 atoms): 11 to 363 s each on 16 vCPUs (AMD EPYC, Intel Xeon)."]}